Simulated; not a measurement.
{"formula": "MnPtS4", "space_group": "C2/m", "property": "orbital make-up of the electronic states", "method": {"name": "r²SCAN+rVV10, with Löwdin's projections of the states", "program": "our DFT code", "known_error": "In our tests on 61 crystals, our DFT code and VASP agreed within 0.05 eV on a centre and 1 point on a share nine times in ten, but another choice of orbitals often changes a share by 10 to 60% of itself, and typically moves a centre by 0.1 eV, or by 0.3 for an early metal's d and 0.7 for a metal's p."}, "notes": ["Our DFT code projects the states on free atoms' orbitals, made orthogonal by Löwdin's method, and our own script averages over energy, so counts and shares are approximate.", "A shell's centre is the mean energy of the middle 80% of its filled states, over all its element's atoms, and its marks are the means around their 10% and 90% points. Its count includes its share of the bonds, so a formally empty shell has one too.", "Energies are from the valence-band top, and states are counted down to −12 eV, or −17 for S 3p. A shell may have gaps between its marks, so its centre is a mean and needn't be a level. Weight in a distant band can pull a mark far out, and the centre too.", "The shares of the highest filled and the lowest empty state are means over any states that are degenerate with them. Those within 0.3 eV can differ, since a flatter band nearby can outweigh that state.", "The rest of the states lies in shells that aren't named, such as most elements' outer s, or in no orbital, as between the atoms. Most metals' empty p shells aren't projected on, so their neighbours' counts and shares take in part of that weight.", "These states are calculated without spin–orbit coupling, which would split Pt 5d.", "The remaining notes are on the crystal's structure and ground state.", "Without a U, the gap in r²SCAN+rVV10 of a compound with moments on an open d shell can be several times too narrow.", "r²SCAN+rVV10 can choose the wrong magnetic order, or give one to a crystal that really has none."], "values": {"filled_shells": {"Mn 3d": {"electrons_per_atom": 5.2, "centre_eV": -3.63, "lower_mark_eV": -5.3, "upper_mark_eV": -2.0}, "Pt 5d": {"electrons_per_atom": 8.2, "centre_eV": -4.38, "lower_mark_eV": -6.3, "upper_mark_eV": -1.7}, "S 3p": {"electrons_per_atom": 4.5, "centre_eV": -3.43, "lower_mark_eV": -6.2, "upper_mark_eV": -1.0}}, "shares_within_0.3_eV_of_the_valence_band_top_percent": {"S 3p": 90, "Pt 5d": 6, "Mn 3d": 2, "the rest": 2}, "shares_within_0.3_eV_of_the_conduction_band_bottom_percent": {"S 3p": 43, "Mn 3d": 42, "Pt 5d": 9, "the rest": 6}, "shares_of_the_highest_filled_state_percent": {"S 3p": 82, "Pt 5d": 16, "the rest": 2}, "shares_of_the_lowest_empty_state_percent": {"S 3p": 46, "Mn 3d": 33, "Pt 5d": 13, "the rest": 7}}, "structure": {"cell": {"a": 12.449, "b": 3.458, "c": 5.957, "beta": 118.3}, "sites": [["Mn", "2a", 0, 0, 0], ["Pt", "2d", 0, 0.5, 0.5], ["S", "4i", 0.117, 0, 0.4457], ["S", "4i", 0.3829, 0, 0.0453]], "relaxed_in": "r²SCAN+rVV10", "starting_structure": "a calculated one from the Alexandria database"}, "ground_state": {"method": "r²SCAN+rVV10", "program": "our DFT code", "energy_above_hull_meV_per_atom": 28, "magnetic_order": "antiferromagnetic"}, "run_times": {"this_property": ["Our DFT code, r²SCAN+rVV10 single point with density of states (12 atoms, 9×9×9 k-mesh, 17×17×17 k-mesh for the density of states, spin-polarised): 2.2 min on 16 vCPUs (AMD EPYC)."]}}